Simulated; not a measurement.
{"formula": "LaCrSe3", "space_group": "Pnma", "property": "electronic permittivity and Born charges", "method": {"name": "HSE06 perturbation theory, with the ions held, on the structure from r²SCAN, in its magnetic order and averaged over that order's domains", "program": "dft", "known_error": "In our tests of HSE06 on 15 magnetic insulators, beside four in which it gave no value or didn't finish, the electronic permittivity was typically 6% from the measured one, and no crystal's mean error was much over 10%, except in two compounds of Eu, whose values were 20 and 51% too high."}, "notes": ["The structure's stability wasn't tested in HSE06.", "The remaining notes are on the crystal's structure and ground state.", "r²SCAN can choose the wrong magnetic order, or give one to a crystal that really has none."], "caution": "Some of these results are doubtful; see the notes after them.", "values": {"electronic_permittivity": null, "refractive_index": null, "principal_refractive_indices": null, "birefringence": null, "reflectance_below_the_gap": null, "electronic_polarisability_Å3_per_formula_unit": null, "electronic_permittivity_tensor": null, "born_charges_e": null}, "structure": {"cell": {"a": 8.256, "b": 3.997, "c": 13.824}, "sites": [["La", "4c", 0.091, 0.25, 0.1717], ["Cr", "4c", 0.3394, 0.25, 0.9482], ["Se", "4c", 0.1931, 0.25, 0.788], ["Se", "4c", 0.3396, 0.25, 0.5054], ["Se", "4c", 0.487, 0.25, 0.1066]], "relaxed_in": "r²SCAN", "starting_structure": "a calculated one from the Materials Project"}, "ground_state": {"method": "r²SCAN", "program": "dft", "energy_above_hull_meV_per_atom": 0, "magnetic_order": "antiferromagnetic"}, "notes_on_the_results": {"notes": ["The numbers that follow are only as calculated, and are too unsure to count as results. The response to a field didn't converge with the k-points of our usual mesh, and a run on a finer one gave no result.", "Electronic permittivity ε∞, with the ions held: 10.17 along a, 11.66 along b and 9.56 along c, with a mean of 10.46. Well below the gap and above the vibrations, the mean gives a refractive index of 3.235, and the birefringence is 0.323.", "Born charges in e, as means over directions: La +4.45 (principal values +3.76, +4.55 and +5.03), Cr +2.44 (principal values +1.34, +2.36 and +3.62), Se1 −2.44 (principal values −2.84, −2.32 and −2.18), Se2 −2.42 (principal values −3.43, −2.47 and −1.35), Se3 −2.03 (principal values −2.57, −1.77 and −1.73).", "Where the gap without exact exchange is narrow or closed, as it is here, HSE06's electronic permittivity can be far off.", "The remaining notes are on the crystal's structure and ground state.", "Without a U, the gap in r²SCAN of a compound with moments on an open d shell can be several times too narrow."]}, "run_times": {"this_property": ["HSE06 single point (40 atoms, 18 k-points, spin-polarised): 5.0 min on 16 vCPUs (AMD EPYC).", "HSE06 DFPT permittivity and Born charges with their ground state (40 atoms, 18 k-points, spin-polarised): 5.7 h on 32 vCPUs (AMD EPYC).", "PBEsol+U single point (40 atoms, 18 k-points, spin-polarised): 18 s on 16 vCPUs (AMD EPYC).", "PBEsol+U single point, 5 runs (40 atoms, 18 k-points, spin-polarised): 50 s to 3.6 min each on 4 vCPUs, summing to 9.0 min.", "PBEsol+U search for the lowest filling of the orbitals (40 atoms, 4 k-points, spin-polarised, light settings): 81 s on 4 vCPUs (Intel Xeon Platinum 8259CL).", "PBEsol+U single point (40 atoms, 48 k-points, spin-polarised): 32 s on 16 vCPUs (AMD EPYC).", "PBEsol+U single point with band energies, 3 runs (40 atoms, 48 k-points, spin-polarised): from 56 s (bands at 24 k-points) to 2.2 min (bands at 61 k-points) on 16 vCPUs (AMD EPYC), summing to 5.4 min.", "HSE06 DFPT permittivity and Born charges with their ground state, out of memory (40 atoms, 60 k-points, spin-polarised): 5.7 min on 32 vCPUs (Intel Xeon).", "Together these used 190 vCPU-hours."]}}